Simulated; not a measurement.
{"formula": "CuNbS3", "space_group": "Pnma", "property": "orbital make-up of the electronic states", "method": {"name": "r²SCAN, with Löwdin's projections of the states", "program": "our DFT code", "known_error": "In our tests on 61 crystals, our DFT code and VASP agreed within 0.05 eV on a centre and 1 point on a share nine times in ten, but another choice of orbitals often changes a share by 10 to 60% of itself, and typically moves a centre by 0.1 eV, or by 0.3 for an early metal's d and 0.7 for a metal's p."}, "notes": ["Our DFT code projects the states on free atoms' orbitals, made orthogonal by Löwdin's method, and our own script averages over energy, so counts and shares are approximate.", "A shell's centre is the mean energy of the middle 80% of its filled states, over all its element's atoms, and its marks are the means around their 10% and 90% points. Its count includes its share of the bonds, so a formally empty shell has one too.", "Energies are from the valence-band top, and states are counted down to −12 eV, or −17 for Nb 4d and S 3p. A shell may have gaps between its marks, so its centre is a mean and needn't be a level. Weight in a distant band can pull a mark far out, and the centre too.", "The shares of the highest filled and the lowest empty state are means over any states that are degenerate with them. Those within 0.3 eV can differ, since a flatter band nearby can outweigh that state.", "The rest of the states lies in shells that aren't named, such as most elements' outer s, or in no orbital, as between the atoms. Most metals' empty p shells aren't projected on, so their neighbours' counts and shares take in part of that weight.", "The remaining notes are on the crystal's structure and ground state.", "r²SCAN puts Cu's and Ag's filled d levels too high, so such a compound's gap is typically 0.6 to 1.1 eV too narrow, and can close."], "values": {"filled_shells": {"Cu 3d": {"electrons_per_atom": 9.6, "centre_eV": -2.58, "lower_mark_eV": -4.2, "upper_mark_eV": -0.9}, "Nb 4d": {"electrons_per_atom": 3.9, "centre_eV": null, "lower_mark_eV": null, "upper_mark_eV": -1.0}, "S 3p": {"electrons_per_atom": 4.5, "centre_eV": -3.16, "lower_mark_eV": -5.1, "upper_mark_eV": -0.8}}, "shares_within_0.3_eV_of_the_valence_band_top_percent": {"S 3p": 57, "Cu 3d": 28, "Nb 4d": 12, "the rest": 3}, "shares_within_0.3_eV_of_the_conduction_band_bottom_percent": {"Nb 4d": 59, "S 3p": 28, "Cu 3d": 6, "the rest": 6}, "shares_of_the_highest_filled_state_percent": {"S 3p": 63, "Cu 3d": 25, "Nb 4d": 8, "the rest": 3}, "shares_of_the_lowest_empty_state_percent": {"Nb 4d": 61, "S 3p": 27, "Cu 3d": 5, "the rest": 8}}, "structure": {"cell": {"a": 9.542, "b": 3.512, "c": 11.926}, "sites": [["Cu", "4c", 0.2287, 0.25, 0.2132], ["Nb", "4c", 0.3944, 0.25, 0.8657], ["S", "4c", 0.277, 0.25, 0.3988], ["S", "4c", 0.4182, 0.25, 0.0986], ["S", "4c", 0.4157, 0.25, 0.6748]], "relaxed_in": "r²SCAN", "starting_structure": "a calculated one from the Open Quantum Materials Database"}, "ground_state": {"method": "r²SCAN", "program": "our DFT code", "energy_above_hull_meV_per_atom": 0, "magnetic_order": "none"}, "notes_on_the_results": {"notes": ["Part of Nb 4d lies far down, among the s bands, which pull its lower mark down to −9.5 eV, and can pull its centre too, which comes out at −3.62 eV, so neither is given as a value."]}, "run_times": {"this_property": ["Our DFT code, r²SCAN single point with density of states (20 atoms, 72 k-points, 480-point k-mesh for the density of states): 50 s on 16 vCPUs (AMD EPYC)."]}}